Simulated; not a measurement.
{"material": "Ba₀.₅Sr₀.₅HfO₃/BaSn₀.₇₅Ge₀.₂₅O₃ on Ba₀.₅Sr₀.₅HfO₃(001)", "family": "junctions of perovskite oxides", "design": {"substrate": "Ba0.5Sr0.5HfO3", "face": "001", "first": "Ba0.5Sr0.5HfO3", "second": "BaSn0.75Ge0.25O3"}, "junction": "Ba₀.₅Sr₀.₅HfO₃/BaSn₀.₇₅Ge₀.₂₅O₃ on Ba₀.₅Sr₀.₅HfO₃(001)", "structure": "perovskite", "substrate": "Ba₀.₅Sr₀.₅HfO₃", "face": "(001)", "method": {"program": "dft", "version": "0.2.0 for most permittivities and relaxations of superlattices", "settings": "PAW at 520 eV. Each layer is relaxed in r²SCAN as a strained bulk crystal. Its band edges are those of a dielectric-dependent hybrid, which is PBE0 with its share of exact exchange set once to the inverse of the layer's electronic permittivity in r²SCAN. r²SCAN adds the shifts from a finer k-mesh and from spin–orbit coupling. The potentials at the atoms of an r²SCAN superlattice line up the two layers, whose middles are held while the interfaces relax, and the barriers are the mean of its two interfaces'."}, "check_against_measurements": {"summary": "The barrier for holes was compared with five measured junctions (Schafranek et al., 2011; Treske et al., 2015; Baniecki et al., 2017; Kim et al., 2019; Hoffmann et al., 2026), which are too few for a verdict. Two of the five are photoemission values that their authors think 0.3 and 0.4 eV too small, and two more junctions were left out since laboratories disagree. Its mean error was 0.58 eV in a value, more than the measured values' mean size of 0.34 eV, and 0.43 eV in a change between two junctions, which beats predicting no change (0.73 eV) only through one of the five. Two barriers calculated as 1.1 eV were measured as 0.16 and 0.30 eV, and one calculated as −0.54 eV as 0.15 eV. HSE06, which hadn't been chosen beforehand, did better on the same five, with 0.37 eV in a value and 0.16 eV in a change. The barrier for electrons did worse than predicting no change, with a mean error of 1.2 eV on six junctions, whose values were derived from valence offsets and gaps, or from tunnelling fits that their authors call underestimates (Kim et al., 2017 and 2019; Cho et al., 2021). Alloys and the gaps are unchecked.", "properties": {"barrier for holes": {"bar": "missed, with too few cases, an error in a change of 0.43 eV, against a bar of 0.35 and 0.73 for predicting no change, and an error in a value of 0.58 eV, against a bar of 0.17", "least_change_taken_as_resolved": "0.75 eV"}}, "failed": {"barrier for electrons": "an error in a change of 0.83 eV, against a bar of 0.13 and 0.27 for predicting no change"}}, "warnings": "An alloy is one small ordered cell, the interfaces are undoped, and the atoms don't vibrate. Whether a layer could be grown, or would relax its strain, separate or take another structure, is untested. Each bulk layer keeps a centre of inversion, so a ferroelectric is calculated unpolarised. The superlattice's free planes can polarise. In five junctions with a titanate, barring their moves in the plane changed the r²SCAN line-up by up to 0.05 eV. Relaxed in the DFT code's r²SCAN, eleven alloys' lattice constants lay from 0.1% below to 0.8% above the interpolated ones, so an alloy's strains can be out by that much. Two B cations in equal amounts are in rock-salt order, whose gap may be far from a random alloy's. The layers share an AO plane at one interface and a BO₂ plane at the other, and the barriers are the mean of the two. Those planes leave no charge even where the cations' valences differ, so any electron gas is left out.", "definitions": "The barrier for electrons is the second layer's conduction edge less the first's, and that for holes is the first's valence edge less the second's. Of the four methods, the last is the result, and the only one that the check against measurements speaks of. The substrate only sets the lattice in the plane. Strain is positive under tension, against a lattice that in an alloy is interpolated linearly between calculated ones.", "barriers_from_the_first_layer_into_the_second_eV": {"r²SCAN": {"electrons": -3.313, "holes": -0.175}, "HSE06": {"electrons": -3.489, "holes": -0.049}, "dielectric-dependent hybrid": {"electrons": -3.607, "holes": -0.194}, "that hybrid with spin–orbit coupling": {"electrons": -3.541, "holes": -0.201}}, "calculated_alignment": "straddling (type I)", "layers": [{"material": "Ba₀.₅Sr₀.₅HfO₃", "is_an_ordered_model_of_an_alloy": true, "strains_along_the_cell_vectors_in_the_plane_percent": [0.0, 0.0], "principal_strains_in_the_plane_percent": [0.0, 0.0], "strain_along_the_growth_percent": 0.06, "mean_bonds_A": {"Hf–O": 2.083}, "mean_B_O_B_angles_degrees": {"in the plane": 167.6, "across the plane": 164.3}, "electronic_permittivity_r2scan": 4.21, "share_of_exact_exchange": 0.237, "orbitals_of_the_edges_r2scan": {"valence": {"O 2p": 0.997}, "conduction": {"O 2p": 0.016, "Hf 5d": 0.984}}, "gap_eV": {"r²SCAN": 4.418, "HSE06": 5.423, "dielectric-dependent hybrid": 6.058, "that hybrid with spin–orbit coupling": 6.0}, "structure_before_relaxing_A": {"symbols": ["O", "O", "O", "O", "O", "O", "O", "O", "O", "O", "O", "O", "Hf", "Hf", "Hf", "Hf", "Ba", "Sr", "Ba", "Sr"], "cell": [[5.844, 0.0, 0.0], [0.0, 5.844, 0.0], [0.0, 0.0, 8.264]], "positions": [[1.3149, 1.6071, -0.206617], [4.2369, 1.3149, 0.206617], [1.6071, 4.5291, -0.206617], [4.5291, 4.2369, 0.206617], [0.292177, 0.0, 2.066], [2.629823, 2.922, 2.066], [1.3149, 1.6071, 4.338617], [4.2369, 1.3149, 3.925383], [1.6071, 4.5291, 4.338617], [4.5291, 4.2369, 3.925383], [-0.292177, 0.0, 6.198], [3.214177, 2.922, 6.198], [0.0, 0.0, 0.0], [2.922, 2.922, 0.0], [0.0, 0.0, 4.132], [2.922, 2.922, 4.132], [2.922, 0.0, 2.066], [0.0, 2.922, 2.066], [2.922, 0.0, 6.198], [0.0, 2.922, 6.198]]}, "structure_after_relaxing_A": {"symbols": ["O", "O", "O", "O", "O", "O", "O", "O", "O", "O", "O", "O", "Hf", "Hf", "Hf", "Hf", "Ba", "Sr", "Ba", "Sr"], "cell": [[5.844, 0.0, 0.0], [0.0, 5.844, 0.0], [0.0, 0.0, 8.269036]], "positions": [[1.339058, 1.582951, 7.994732], [4.294497, 1.372496, 0.001668], [1.549503, 4.471504, 8.267368], [4.504942, 4.261049, 0.274304], [0.161336, 0.234651, 2.067259], [2.685296, 2.762743, 2.067259], [1.339058, 1.582951, 4.408822], [4.294497, 1.372496, 4.13285], [1.549503, 4.471504, 4.136186], [4.504942, 4.261049, 3.860214], [5.682664, -0.234651, 6.201777], [3.158704, 3.081257, 6.201777], [-0.0, -0.0, 0.0], [2.922, 2.922, 0.0], [-0.0, -0.0, 4.134518], [2.922, 2.922, 4.134518], [2.949366, -0.027577, 2.067259], [0.038569, 2.882416, 2.067259], [2.894634, 0.027577, 6.201777], [-0.038569, 2.961584, 6.201777]]}}, {"material": "BaSn₀.₇₅Ge₀.₂₅O₃", "is_an_ordered_model_of_an_alloy": true, "strains_along_the_cell_vectors_in_the_plane_percent": [1.34, 1.34], "principal_strains_in_the_plane_percent": [1.34, 1.34], "strain_along_the_growth_percent": -0.91, "mean_bonds_A": {"Sn–O": 2.079, "Ge–O": 1.967}, "mean_B_O_B_angles_degrees": {"in the plane": 180.0, "across the plane": 180.0}, "electronic_permittivity_r2scan": 4.63, "share_of_exact_exchange": 0.216, "orbitals_of_the_edges_r2scan": {"valence": {"O 2p": 0.999}, "conduction": {"O 2s": 0.252, "O 2p": 0.008, "Sn 5s": 0.551, "Ge 4s": 0.151, "Ba 5s": 0.005, "Ba 6s": 0.033}}, "gap_eV": {"r²SCAN": 0.93, "HSE06": 1.885, "dielectric-dependent hybrid": 2.257, "that hybrid with spin–orbit coupling": 2.258}, "structure_before_relaxing_A": {"symbols": ["O", "O", "O", "O", "O", "O", "O", "O", "O", "O", "O", "O", "Sn", "Sn", "Sn", "Ge", "Ba", "Ba", "Ba", "Ba"], "cell": [[5.844, 0.0, 0.0], [0.0, 5.844, 0.0], [0.0, 0.0, 8.091351]], "positions": [[1.3149, 1.6071, -0.202278], [4.2369, 1.3149, 0.202278], [1.6071, 4.5291, -0.202278], [4.5291, 4.2369, 0.202278], [0.292208, 0.0, 2.022838], [2.629792, 2.922, 2.022838], [1.3149, 1.6071, 4.247954], [4.2369, 1.3149, 3.843398], [1.6071, 4.5291, 4.247954], [4.5291, 4.2369, 3.843398], [-0.292208, 0.0, 6.068514], [3.214208, 2.922, 6.068514], [0.0, 0.0, 0.0], [2.922, 2.922, 0.0], [0.0, 0.0, 4.045676], [2.922, 2.922, 4.045676], [2.922, 0.0, 2.022838], [0.0, 2.922, 2.022838], [2.922, 0.0, 6.068514], [0.0, 2.922, 6.068514]]}, "structure_after_relaxing_A": {"symbols": ["O", "O", "O", "O", "O", "O", "O", "O", "O", "O", "O", "O", "Sn", "Sn", "Sn", "Ge", "Ba", "Ba", "Ba", "Ba"], "cell": [[5.844, 0.0, 0.0], [0.0, 5.844, 0.0], [-6e-05, 6.7e-05, 8.081485]], "positions": [[1.46642, 1.466765, 8.081294], [4.377301, 1.466477, 0.000105], [1.466639, 4.37759, 8.081381], [4.37752, 4.377302, 0.000191], [0.0002, 3e-05, 2.032386], [2.921798, 2.922009, 2.134547], [1.509959, 1.510017, 4.040914], [4.333987, 1.510025, 4.040624], [1.509953, 4.334042, 4.040862], [4.333981, 4.33405, 4.040571], [5.84374, 3.7e-05, 6.049099], [2.922142, 2.922059, 5.946938], [0.0, 0.0, -0.0], [2.922, 2.922, -0.0], [-3e-05, 3.4e-05, 4.040743], [2.92197, 2.922034, 4.040743], [2.921969, 3.5e-05, 2.069805], [8e-06, 2.921985, 2.069833], [2.921971, 3.2e-05, 6.01168], [-6.8e-05, 2.922082, 6.011652]]}}], "superlattice": {"thicknesses_A": {"Ba₀.₅Sr₀.₅HfO₃": 22.7, "BaSn₀.₇₅Ge₀.₂₅O₃": 26.3}, "atoms_held": [1, 3, 6, 8, 11, 14, 17, 20, 23, 26, 29, 31, 34, 36, 39, 42, 45, 48, 51, 53, 56, 59, 63, 66, 70, 73, 76, 79, 82, 85, 89, 92, 95, 98, 102, 105, 108, 111, 115, 118], "structure_before_relaxing_A": {"symbols": ["O", "O", "O", "O", "O", "O", "O", "O", "O", "O", "O", "O", "O", "O", "O", "O", "O", "O", "O", "O", "O", "O", "O", "O", "O", "O", "O", "O", "O", "O", "O", "O", "O", "Hf", "Hf", "Hf", "Hf", "Hf", "Hf", "Hf", "Hf", "Hf", "Hf", "Hf", "Ba", "Ba", "Ba", "Sr", "Sr", "Sr", "Ba", "Ba", "Sr", "Sr", "Sr", "O", "O", "O", "O", "O", "O", "O", "O", "O", "O", "O", "O", "O", "O", "O", "O", "O", "O", "O", "O", "O", "O", "O", "O", "O", "O", "O", "O", "O", "O", "O", "O", "O", "O", "O", "O", "O", "O", "O", "Sn", "Sn", "Sn", "Sn", "Sn", "Sn", "Sn", "Sn", "Sn", "Sn", "Ge", "Ge", "Ge", "Ba", "Ba", "Ba", "Ba", "Ba", "Ba", "Ba", "Ba", "Ba", "Ba", "Ba", "Ba", "Ba"], "cell": [[5.844, 0.0, 0.0], [0.0, 5.844, 0.0], [-0.000195, 0.000218, 49.004675]], "positions": [[1.338863, 1.583169, 48.730371], [1.339058, 1.582951, 7.994732], [1.339058, 1.582951, 16.263768], [4.294497, 1.372496, 8.270704], [4.294497, 1.372496, 16.53974], [1.549308, 4.471722, 49.003007], [1.549503, 4.471504, 8.267368], [1.549503, 4.471504, 16.536404], [4.504942, 4.261049, 8.54334], [4.504942, 4.261049, 16.812376], [0.161336, 0.234651, 2.067259], [0.161336, 0.234651, 10.336295], [0.161336, 0.234651, 18.605331], [2.685296, 2.762743, 2.067259], [2.685296, 2.762743, 10.336295], [2.685296, 2.762743, 18.605331], [1.339058, 1.582951, 4.408822], [1.339058, 1.582951, 12.677858], [1.339058, 1.582951, 20.946894], [4.294497, 1.372496, 4.13285], [4.294497, 1.372496, 12.401886], [4.294497, 1.372496, 20.670922], [1.549503, 4.471504, 4.136186], [1.549503, 4.471504, 12.405222], [1.549503, 4.471504, 20.674258], [4.504942, 4.261049, 3.860214], [4.504942, 4.261049, 12.12925], [4.504942, 4.261049, 20.398286], [5.682664, 5.609349, 6.201777], [5.682664, 5.609349, 14.470813], [3.158704, 3.081257, 6.201777], [3.158704, 3.081257, 14.470813], [3.158704, 3.081257, 22.739849], [0.0, 0.0, -0.0], [0.0, 5.844, 8.269036], [0.0, 5.844, 16.538072], [2.922, 2.922, 8.269036], [2.922, 2.922, 16.538072], [0.0, 5.844, 4.134518], [0.0, 5.844, 12.403554], [0.0, 5.844, 20.67259], [2.922, 2.922, 4.134518], [2.922, 2.922, 12.403554], [2.922, 2.922, 20.67259], [2.949366, 5.816423, 2.067259], [2.949366, 5.816423, 10.336295], [2.949366, 5.816423, 18.605331], [0.038569, 2.882416, 2.067259], [0.038569, 2.882416, 10.336295], [0.038569, 2.882416, 18.605331], [2.894634, 0.027577, 6.201777], [2.894634, 0.027577, 14.470813], [5.805431, 2.961584, 6.201777], [5.805431, 2.961584, 14.470813], [5.805431, 2.961584, 22.739849], [1.466465, 1.466715, 24.760029], [1.466405, 1.466782, 32.841514], [1.466345, 1.466849, 40.922999], [4.377286, 1.466494, 24.760325], [4.377226, 1.466561, 32.84181], [4.377166, 1.466628, 40.923295], [4.377301, 1.466477, 0.000105], [1.466684, 4.37754, 24.760116], [1.466624, 4.377607, 32.841601], [1.466564, 4.377674, 40.923086], [4.377505, 4.377319, 24.760411], [4.377445, 4.377386, 32.841896], [4.377385, 4.377453, 40.923381], [4.37752, 4.377302, 0.000191], [0.000185, 5.844047, 26.792606], [0.000125, 5.844114, 34.874091], [6.5e-05, 5.844181, 42.955576], [2.921783, 2.922026, 26.894767], [2.921723, 2.922093, 34.976252], [2.921663, 2.92216, 43.057737], [1.509944, 1.510034, 28.801134], [1.509884, 1.510101, 36.882619], [1.509824, 1.510168, 44.964104], [4.333972, 1.510042, 28.800844], [4.333912, 1.510109, 36.882329], [4.333852, 1.510176, 44.963814], [1.509938, 4.334059, 28.801082], [1.509878, 4.334126, 36.882567], [1.509818, 4.334193, 44.964052], [4.333966, 4.334067, 28.800791], [4.333906, 4.334134, 36.882276], [4.333846, 4.334201, 44.963761], [5.843785, 5.843987, 22.727834], [5.843725, 5.844054, 30.809319], [5.843665, 5.844121, 38.890804], [5.843605, 5.844188, 46.972289], [2.922127, 2.922076, 30.707158], [2.922067, 2.922143, 38.788643], [2.922007, 2.92221, 46.870128], [-1.5e-05, 5.844017, 24.76022], [-7.5e-05, 5.844084, 32.841705], [-0.000135, 5.844151, 40.92319], [2.921985, 2.922017, 24.76022], [2.921925, 2.922084, 32.841705], [2.921865, 2.922151, 40.92319], [2.922, 2.922, -0.0], [-4.5e-05, 5.844051, 28.800963], [-0.000105, 5.844118, 36.882448], [-0.000165, 5.844185, 44.963933], [2.921955, 2.922051, 28.800963], [2.921895, 2.922118, 36.882448], [2.921835, 2.922185, 44.963933], [2.921954, 5.844052, 26.830025], [2.921894, 5.844119, 34.91151], [2.921834, 5.844186, 42.992995], [-7e-06, 2.922002, 26.830053], [-6.7e-05, 2.922069, 34.911538], [-0.000127, 2.922136, 42.993023], [2.922016, 5.843982, 22.690415], [2.921956, 5.844049, 30.7719], [2.921896, 5.844116, 38.853385], [2.921836, 5.844183, 46.93487], [-8.3e-05, 2.922099, 30.771872], [-0.000143, 2.922166, 38.853357], [5.843797, 2.922233, 46.934842]]}, "structure_after_relaxing_A": {"symbols": ["O", "O", "O", "O", "O", "O", "O", "O", "O", "O", "O", "O", "O", "O", "O", "O", "O", "O", "O", "O", "O", "O", "O", "O", "O", "O", "O", "O", "O", "O", "O", "O", "O", "Hf", "Hf", "Hf", "Hf", "Hf", "Hf", "Hf", "Hf", "Hf", "Hf", "Hf", "Ba", "Ba", "Ba", "Sr", "Sr", "Sr", "Ba", "Ba", "Sr", "Sr", "Sr", "O", "O", "O", "O", "O", "O", "O", "O", "O", "O", "O", "O", "O", "O", "O", "O", "O", "O", "O", "O", "O", "O", "O", "O", "O", "O", "O", "O", "O", "O", "O", "O", "O", "O", "O", "O", "O", "O", "O", "Sn", "Sn", "Sn", "Sn", "Sn", "Sn", "Sn", "Sn", "Sn", "Sn", "Ge", "Ge", "Ge", "Ba", "Ba", "Ba", "Ba", "Ba", "Ba", "Ba", "Ba", "Ba", "Ba", "Ba", "Ba", "Ba"], "cell": [[5.844, 0.0, 0.0], [0.0, 5.844, 0.0], [-0.000195, 0.000218, 49.004675]], "positions": [[1.485425, 1.443864, 48.917698], [1.339058, 1.582951, 7.994732], [1.343182, 1.578876, 16.274339], [4.294497, 1.372496, 8.270704], [4.297485, 1.373215, 16.533077], [1.438059, 4.341762, 49.035463], [1.549503, 4.471504, 8.267368], [1.549091, 4.469237, 16.530535], [4.504942, 4.261049, 8.54334], [4.505858, 4.260598, 16.805993], [0.102568, 0.155871, 2.075063], [0.161336, 0.234651, 10.336295], [0.143863, 0.219825, 18.603239], [2.760943, 2.822046, 2.060863], [2.685296, 2.762743, 10.336295], [2.703868, 2.78074, 18.606614], [1.307856, 1.613273, 4.348394], [1.339058, 1.582951, 12.677858], [1.292134, 1.631521, 20.883276], [4.260184, 1.328954, 4.135492], [4.294497, 1.372496, 12.401886], [4.257724, 1.343412, 20.660106], [1.592695, 4.508078, 4.141599], [1.549503, 4.471504, 12.405222], [1.585092, 4.515628, 20.65974], [4.555521, 4.212042, 3.905895], [4.504942, 4.261049, 12.12925], [4.53236, 4.237005, 20.461248], [5.693371, 5.617449, 6.205183], [5.682664, 5.609349, 14.470813], [3.148341, 3.067074, 6.196973], [3.158704, 3.081257, 14.470813], [3.07123, 3.020005, 22.742437], [0.012334, -0.000771, 0.033834], [0.0, 5.844, 8.269036], [-0.000807, 5.840985, 16.533967], [2.922, 2.922, 8.269036], [2.924707, 2.922434, 16.537731], [-0.004621, 5.832456, 4.145698], [0.0, 5.844, 12.403554], [0.005084, 5.851474, 20.660038], [2.931057, 2.924979, 4.126665], [2.922, 2.922, 12.403554], [2.911959, 2.91642, 20.674094], [2.935985, 5.824414, 2.049947], [2.949366, 5.816423, 10.336295], [2.951034, 5.813832, 18.603423], [0.037808, 2.874309, 2.049844], [0.038569, 2.882416, 10.336295], [0.040377, 2.877727, 18.618501], [2.891422, 0.030297, 6.202201], [2.894634, 0.027577, 14.470813], [5.802734, 2.961734, 6.194775], [5.805431, 2.961584, 14.470813], [5.80933, 2.947865, 22.769803], [1.46074, 1.467562, 24.638423], [1.466405, 1.466782, 32.841514], [1.467189, 1.465667, 40.913416], [4.424107, 1.51155, 24.73837], [4.377226, 1.466561, 32.84181], [4.378851, 1.466356, 40.921816], [4.409743, 1.495559, 0.037186], [1.415589, 4.337824, 24.738215], [1.466624, 4.377607, 32.841601], [1.466579, 4.377369, 40.921121], [4.352169, 4.410935, 24.876159], [4.377445, 4.377386, 32.841896], [4.378328, 4.377817, 40.929029], [4.378246, 4.368978, 0.130415], [0.054124, 5.896892, 26.79546], [0.000125, 5.844114, 34.874091], [0.012845, 5.85474, 42.95426], [2.880701, 2.881035, 26.901839], [2.921723, 2.922093, 34.976252], [2.908382, 2.908153, 43.049014], [1.508938, 1.514932, 28.8402], [1.509884, 1.510101, 36.882619], [1.513156, 1.510631, 44.991618], [4.326711, 1.508698, 28.80282], [4.333912, 1.510109, 36.882329], [4.329904, 1.51046, 44.961411], [1.513374, 4.335666, 28.802824], [1.509878, 4.334126, 36.882567], [1.516765, 4.332729, 44.963846], [4.332595, 4.334928, 28.770754], [4.333906, 4.334134, 36.882276], [4.332865, 4.328353, 44.929885], [5.747103, 5.695226, 22.7303], [5.833194, 5.834189, 30.808464], [5.843665, 5.844121, 38.890804], [5.801465, 5.806896, 46.959864], [2.934514, 2.936096, 30.711832], [2.922067, 2.922143, 38.788643], [2.959388, 2.9572, 46.865281], [-0.010685, 5.840912, 24.750089], [-7.5e-05, 5.844084, 32.841705], [0.001078, 5.844234, 40.921525], [2.923895, 2.932339, 24.789413], [2.921925, 2.922084, 32.841705], [2.922063, 2.921251, 40.921525], [2.919743, 2.90872, -0.003364], [0.001369, 5.847797, 28.80034], [-0.000105, 5.844118, 36.882448], [-0.001045, 5.839501, 44.960051], [2.911251, 2.91412, 28.810229], [2.921895, 2.922118, 36.882448], [2.932129, 2.9276, 44.956248], [2.92023, 5.844216, 26.843215], [2.921894, 5.844119, 34.91151], [2.92151, 5.845711, 42.986812], [-0.005239, 2.92539, 26.829211], [-6.7e-05, 2.922069, 34.911538], [0.004111, 2.91956, 42.988983], [2.908229, 5.855424, 22.752331], [2.923314, 5.841374, 30.776395], [2.921896, 5.844116, 38.853385], [2.923246, 5.842826, 46.913611], [-0.003922, 2.92471, 30.773921], [-0.000143, 2.922166, 38.853357], [5.849655, 2.9155, 46.926413]]}}, "run_times": ["r²SCAN relaxation of a strained layer in the DFT code, 4 runs (20 atoms): 31 to 240 s each on 16 vCPUs (AMD EPYC).", "r²SCAN bands and permittivity of a strained layer in the DFT code, 2 runs (20 atoms): 123 to 164 s each on 16 vCPUs (AMD EPYC, Intel Xeon).", "r²SCAN, HSE06, dielectric-dependent hybrid and spin–orbit levels of a strained layer in the DFT code, 2 runs (20 atoms): 146 to 259 s each on 16 vCPUs (AMD EPYC).", "r²SCAN relaxation of the superlattice (120 atoms): 943 s on 16 vCPUs (Intel Xeon)."]}